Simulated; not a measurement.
{"title": "Inhibitor's displacement, on α-cristobalite SiO₂(101) with 4.9 single silanols per nm²: first SiMe₃(NMe₂) binds at O–H and loses NMe₂ as HNMe₂; and in this step H₂O displaces the grafted silyl group, which leaves with OH", "sort": "inhibitor's displacement", "process": "Steps of this sort occur in area-selective deposition. These molecules and this surface are one of many combinations that were calculated for comparison, and need not be a working process.", "equation": "O–SiMe₃* + H₂O → O–H* + SiMe₃(OH)", "notation": "A star marks what is bound to the surface. The atoms before a grafted atom count the surface's hydrogens that its ligands have taken, and it may be bonded to more. Me is methyl and NMe₂ is dimethylamido.", "surface": "α-cristobalite SiO₂(101) with 4.9 single silanols per nm², carrying the product of O–H* + SiMe₃(NMe₂) → O–SiMe₃* + HNMe₂. Its Si atom is bonded to one O of the face's own", "molecules": ["SiMe₃(NMe₂), (dimethylamino)trimethylsilane (DMATMS)", "H₂O, water"], "series": [{"series": "on several surfaces: first SiMe₃(NMe₂) binds at X–H and loses NMe₂ as HNMe₂; and in this step H₂O displaces the grafted silyl group, which leaves with OH", "what_changes": "the surface", "here": "α-cristobalite SiO₂(101) with 4.9 single silanols per nm²"}, {"series": "on α-cristobalite SiO₂(101) with 4.9 single silanols per nm²: first SiMe₃(NMe₂) binds at O–H and loses NMe₂ as HNMe₂; and in this step HY displaces the grafted silyl group, which leaves with Y", "what_changes": "the molecule HY", "here": "H₂O"}], "method": {"slab": "The slab was cut from the bulk crystal, with two sheets of tetrahedra. Its lowest layers are held at the bulk's places, and their cut bonds are capped with H. Its top was annealed with the learned potential PET-MAD-S 1.6, and r²SCAN+rVV10 then chose among several forms. The cell has r²SCAN+rVV10's own lattice constants. For this record DFT relaxed all but the 40 held atoms of the slab's 124 (Si₃₃C₃H₂₄O₆₄), in a periodic cell of 12.86 by 12.86 Å at 99° (1.63 nm²) that is 25 Å high.", "dft": "Plane-wave PAW DFT in our DFT code, with a cutoff of 540 eV (around which the plane waves fade out), the Γ point alone, Gaussian smearing of 0.01 eV and a dipole correction. Each gas is one molecule in a box, at the same cutoff. Structures were converged on r²SCAN+rVV10's own forces, to 0.03 eV/Å unless a doubt says otherwise, by our optimiser, in which a learned potential only chooses the next point. Each energy is then a single point with a search for lower electronic states, magnetic ones included. The values in HSE06-D3(BJ), rev-vdW-DF2, RPBE and ωB97M-V are such single points on r²SCAN+rVV10's structures, and not those methods' own minima or saddles. RPBE has no dispersion term, so can put a state that dispersion binds, as it does a large adsorbed molecule, far too high.", "search": "Paths were searched with the potential PET-MAD (PET-MAD-S 1.6, learned from r²SCAN without spin), with D3(BJ) added. From 1 choice of reacting atoms it relaxed 224 poses with the bonds half made, tried to climb from 32 of them to saddles, and drove the bonds from 20 other starts, and found 52 paths, repeats included. A second learned potential made 147 further searches for saddles and relaxed 200 poses of the adsorbed gas. The path that is given began as the second potential's proposal. 7 of the lowest paths were then tried in DFT. The record gives one that runs downhill from the gas if there is one, and otherwise the lowest, preferring those without side reactions. Each saddle has a negative curvature in DFT, and was followed down on both sides. A lower path, or another reaction altogether, may exist. Any barrier between the gas and the path's start wasn't searched for in DFT.", "clusters": "A value “on a cluster” is the slab's in ωB97M-V, plus the named method's less ωB97M-V's on C3H14O2Si2, which is cut from each structure around the reacting atoms, with H on its 3 cut bonds. A gas is its own cluster. Those runs are our DFT code's, all-electron and scalar-relativistic, with the functionals in x2c-TZVPPall with added diffuse functions, and with no counterpoise correction. CCSD(T) is on restricted Hartree–Fock orbitals, with a frozen core and frozen natural orbitals, in x2c-TZVPPall, and MP2 adds the step to x2c-QZVPPall with diffuse functions, without extrapolating. Whatever the cluster leaves out, such as most of a molecule's binding by dispersion, stays the hybrid's. As a test of the cut, the change from r²SCAN+rVV10 to ωB97M-V in the barrier differs by 0.06 eV between cluster and slab, or 3% of that value.", "zero_point_terms": "They are harmonic, from the vibrations of 18 atoms at and around the reacting bonds, with all the others held. Each is for r²SCAN+rVV10's own states, and needn't suit a method whose value is between others.", "warnings": "The optimiser's points go through the program's interface for dynamics, which can warn of a trajectory's energy whenever the search jumps to an unrelated structure. A real change of electronic state at a given structure shows against its single point, and is then listed as a doubt."}, "known_errors": ["This sort of step hasn't been checked against measurements. Where 17 of our saddles' energies from the gas were set against experiments, mostly for small molecules on silicon and metals, r²SCAN+rVV10 was off by 0.38 eV on average (70% of their mean size), and too low in 16. On the same structures the error was 0.30 eV (55%) in rev-vdW-DF2, 0.28 eV (51%) in RPBE.", "In 97 random steps of this kind, searched with one potential, a second search with twice the tries found a path more than 0.1 eV lower, or one with no barrier, in 16, where barriers averaged 0.9 eV. Three slower ones hadn't ended, and neither search can find a mechanism that wasn't among its routes.", "On our structures, mostly of non-metals, VASP's single points repeated 133 of r²SCAN+rVV10's barriers to 0.008 eV on average (1% of their mean size), and 159 reaction energies to 0.012 eV (1%). A finer k-mesh moved such values by under 0.01 eV on average (under 1%), and by 0.17 eV at most.", "Energies are electronic ones, extrapolated to no smearing, with no zero-point, thermal or entropy terms and no spin–orbit coupling. They hold for this slab and coverage, and the slab's size wasn't varied for this case."], "reacting_bonds": {"site_and_mechanism": "across the silyl group's Si–O bond", "bonds_to_form": ["H126–O98", "Si112–O125"], "bonds_to_break": ["Si112–O98"], "bonds_free_to_break_or_stay": ["H126–O125"]}, "outcome": "One saddle was found on the path.", "values": [{"quantity": "barrier", "definition": "The energy of the saddle less that of the adsorbed complex. The path itself starts 0.03 eV above the latter, and no barrier between those two was calculated.", "eV": {"r²SCAN+rVV10": 1.68, "CCSD(T) on a cluster": 1.8, "HSE06-D3(BJ)": 1.82, "rev-vdW-DF2": 1.64, "RPBE": 1.84, "ωB97M-V": 1.72}, "agreement": "The slab's 4 methods with dispersion span 0.18 eV, or 11% of r²SCAN+rVV10's value.", "zero_point_term_to_add_eV": {"r²SCAN+rVV10": -0.03}}, {"quantity": "saddle's energy from the gas", "definition": "The energy of the saddle less that of the reactants apart. It's negative where the saddle lies below the gas's level.", "eV": {"r²SCAN+rVV10": 1.0, "CCSD(T) on a cluster": 1.18, "HSE06-D3(BJ)": 1.14, "rev-vdW-DF2": 1.01, "RPBE": 1.49, "ωB97M-V": 1.1}, "agreement": "The slab's 4 methods with dispersion agree on the sign, and span 0.14 eV, or 14% of r²SCAN+rVV10's value. RPBE, without dispersion, has the same sign as r²SCAN+rVV10.", "zero_point_term_to_add_eV": {"r²SCAN+rVV10": 0.08}}, {"quantity": "reverse barrier", "definition": "The energy of the saddle less that of the path's end.", "eV": {"r²SCAN+rVV10": 1.43, "CCSD(T) on a cluster": 1.47, "HSE06-D3(BJ)": 1.46, "rev-vdW-DF2": 1.4, "RPBE": 1.79, "ωB97M-V": 1.43}, "agreement": "The slab's 4 methods with dispersion span 0.06 eV, or 4% of r²SCAN+rVV10's value.", "zero_point_term_to_add_eV": {"r²SCAN+rVV10": -0.01}}, {"quantity": "adsorption energy", "definition": "The energy of the adsorbed complex less that of the reactants apart. It's negative where the gas binds, before it reacts. Only places near the reacting sites were searched.", "eV": {"r²SCAN+rVV10": -0.69, "CCSD(T) on a cluster": -0.62, "HSE06-D3(BJ)": -0.68, "rev-vdW-DF2": -0.63, "RPBE": -0.34, "ωB97M-V": -0.62}, "agreement": "The slab's 4 methods with dispersion agree on the sign, and span 0.07 eV, or 10% of r²SCAN+rVV10's value. RPBE, without dispersion, has the same sign as r²SCAN+rVV10.", "zero_point_term_to_add_eV": {"r²SCAN+rVV10": 0.12}}, {"quantity": "reaction energy", "definition": "The energy of the products apart less that of the reactants apart. It's negative where the step releases energy. The surface after was relaxed from this path's end, and may not be in its lowest form.", "eV": {"r²SCAN+rVV10": 0.48, "CCSD(T) on a cluster": 0.55, "HSE06-D3(BJ)": 0.62, "rev-vdW-DF2": 0.46, "RPBE": 0.04, "ωB97M-V": 0.53}, "agreement": "The slab's 4 methods with dispersion agree on the sign, and span 0.16 eV, or 33% of r²SCAN+rVV10's value. RPBE, without dispersion, has the same sign as r²SCAN+rVV10.", "zero_point_term_to_add_eV": {"r²SCAN+rVV10": 0.03}}, {"quantity": "reaction energy before anything leaves", "definition": "The energy of the path's end less that of the reactants apart.", "eV": {"r²SCAN+rVV10": -0.43, "CCSD(T) on a cluster": -0.3, "HSE06-D3(BJ)": -0.32, "rev-vdW-DF2": -0.39, "RPBE": -0.29, "ωB97M-V": -0.33}, "agreement": "The slab's 4 methods with dispersion agree on the sign, and span 0.11 eV, or 26% of r²SCAN+rVV10's value. RPBE, without dispersion, has the same sign as r²SCAN+rVV10.", "zero_point_term_to_add_eV": {"r²SCAN+rVV10": 0.1}}, {"quantity": "desorption energy of what leaves", "definition": "The energy of the products apart less that of the path's end. It includes the surface's relaxation afterwards, and no barrier to it was searched for.", "eV": {"r²SCAN+rVV10": 0.91, "CCSD(T) on a cluster": 0.85, "HSE06-D3(BJ)": 0.94, "rev-vdW-DF2": 0.85, "RPBE": 0.33, "ωB97M-V": 0.86}, "agreement": "The slab's 4 methods with dispersion agree on the sign, and span 0.09 eV, or 10% of r²SCAN+rVV10's value. RPBE, without dispersion, has the same sign as r²SCAN+rVV10.", "zero_point_term_to_add_eV": {"r²SCAN+rVV10": -0.06}}], "rate_constants": {"about": "log₁₀ of rates in s⁻¹ over one saddle at one site, by harmonic transition-state theory. Each takes its method's energies, and r²SCAN+rVV10's quantum vibrations of the atoms that the zero-point terms cover, with those under 50 cm⁻¹ raised to that. The spread is that of the methods with dispersion. It isn't the whole error, since tunnelling, other paths, anharmonic motion and the other atoms' entropy are left out. None is given where a barrier is too low for the theory, or from a molecule that the method binds by under 3kT. They haven't been checked against measurements, and aren't rates of growth or etching.", "tables": [{"of": "From the gas over the saddle. It's for a free site and an ideal gas at 1 Torr, and holds while adsorbed molecules mostly desorb again. None is given where they would mostly fill the site.", "rates": [{"celsius": 100, "log10_per_second": {"r²SCAN+rVV10": -12.8, "CCSD(T) on a cluster": -15.2, "HSE06-D3(BJ)": -14.8, "rev-vdW-DF2": -13.0, "RPBE": -19.5, "ωB97M-V": -14.2}, "spread_in_decades": 2.4}, {"celsius": 200, "log10_per_second": {"r²SCAN+rVV10": -9.9, "CCSD(T) on a cluster": -11.8, "HSE06-D3(BJ)": -11.4, "rev-vdW-DF2": -10.0, "RPBE": -15.2, "ωB97M-V": -11.0}, "spread_in_decades": 1.9}, {"celsius": 300, "log10_per_second": {"r²SCAN+rVV10": -7.9, "CCSD(T) on a cluster": -9.5, "HSE06-D3(BJ)": -9.2, "rev-vdW-DF2": -8.0, "RPBE": -12.3, "ωB97M-V": -8.8}, "spread_in_decades": 1.6}, {"celsius": 400, "log10_per_second": {"r²SCAN+rVV10": -6.6, "CCSD(T) on a cluster": -7.9, "HSE06-D3(BJ)": -7.6, "rev-vdW-DF2": -6.6, "RPBE": -10.3, "ωB97M-V": -7.3}, "spread_in_decades": 1.3}]}, {"of": "From the adsorbed complex over the saddle. The molecule can desorb instead, so this doesn't rank gases by how readily they react.", "rates": [{"celsius": 100, "log10_per_second": {"r²SCAN+rVV10": -10.3, "CCSD(T) on a cluster": -11.8, "HSE06-D3(BJ)": -12.2, "rev-vdW-DF2": -9.7, "RPBE": -12.4, "ωB97M-V": -10.8}, "spread_in_decades": 2.5}, {"celsius": 200, "log10_per_second": {"r²SCAN+rVV10": -5.6, "CCSD(T) on a cluster": -6.8, "HSE06-D3(BJ)": -7.1, "rev-vdW-DF2": -5.2, "RPBE": -7.3, "ωB97M-V": -6.0}, "spread_in_decades": 1.9}, {"celsius": 300, "log10_per_second": {"r²SCAN+rVV10": -2.6, "CCSD(T) on a cluster": -3.6, "HSE06-D3(BJ)": -3.8, "rev-vdW-DF2": -2.2, "RPBE": -4.0, "ωB97M-V": -2.9}, "spread_in_decades": 1.6}, {"celsius": 400, "log10_per_second": {"r²SCAN+rVV10": -0.5, "CCSD(T) on a cluster": -1.3, "HSE06-D3(BJ)": -1.5, "rev-vdW-DF2": -0.2, "RPBE": -1.6, "ωB97M-V": -0.7}, "spread_in_decades": 1.3}]}, {"of": "Backwards from the path's end over the saddle. The molecule can desorb instead, so this doesn't rank gases by how readily they react.", "rates": [{"celsius": 100, "log10_per_second": {"r²SCAN+rVV10": -7.4, "CCSD(T) on a cluster": -7.9, "HSE06-D3(BJ)": -7.8, "rev-vdW-DF2": -7.0, "RPBE": -12.1, "ωB97M-V": -7.3}, "spread_in_decades": 0.9}, {"celsius": 200, "log10_per_second": {"r²SCAN+rVV10": -3.4, "CCSD(T) on a cluster": -3.8, "HSE06-D3(BJ)": -3.7, "rev-vdW-DF2": -3.0, "RPBE": -7.1, "ωB97M-V": -3.3}, "spread_in_decades": 0.8}, {"celsius": 300, "log10_per_second": {"r²SCAN+rVV10": -0.7, "CCSD(T) on a cluster": -1.1, "HSE06-D3(BJ)": -1.0, "rev-vdW-DF2": -0.5, "RPBE": -3.8, "ωB97M-V": -0.7}, "spread_in_decades": 0.6}, {"celsius": 400, "log10_per_second": {"r²SCAN+rVV10": 1.1, "CCSD(T) on a cluster": 0.8, "HSE06-D3(BJ)": 0.9, "rev-vdW-DF2": 1.3, "RPBE": -1.6, "ωB97M-V": 1.1}, "spread_in_decades": 0.5}]}]}, "notes": ["A separate search over sites and conformers found no product of this equation alone that lies more than 0.05 eV below this path's."], "states": {"about": "All of these are r²SCAN+rVV10's, unless a key names another method. An atom's number is its place in the cell, and a bonded neighbour is any atom within about 1.3 times the sum of the covalent radii, which at a saddle can be a mere contact. Energies count from the surface before the step, with any arriving gas far away. An imaginary wavenumber is from DFT's curvature along a direction that the optimiser's model gave, so its size is a lower limit. Stiff vibrations are the harmonic ones above 1300 cm⁻¹, of the atoms around the reacting bonds alone. A slab's gap and edges are those of the whole thin slab at its k-points, surface states and underside included, so they aren't the material's own. Where a molecule has no bound empty level, its LUMO is a state of its box. The dipole is the whole cell's, and is positive where its positive end is on top.", "in_order": [{"state": "the surface before the step", "is": "a minimum", "lengths_Å": {"Si112–O98": 1.67}, "bonded_neighbours_Å": {"O98": "Si74 1.60, Si112 1.67", "Si112": "O98 1.67, C121 1.86, C117 1.86, C113 1.86"}, "bader_charges_e": {"O98": -1.69, "Si112": 3.05}, "gap_eV": {"r²SCAN+rVV10": 5.97, "HSE06-D3(BJ)": 6.82}, "band_edges_from_the_vacuum_eV": {"r²SCAN+rVV10": {"highest_filled": -7.32, "lowest_empty": -1.35}, "HSE06-D3(BJ)": {"highest_filled": -7.99, "lowest_empty": -1.17}}, "dipole_e_Å": 0.13}, {"state": "the arriving gas", "is": "a molecule of H₂O", "lengths_Å": {"H126–O125": 0.96}, "stiff_vibrations_per_cm": [1642, 3811, 3913], "bonded_neighbours_Å": {"O125": "H126 0.96, H127 0.96", "H126": "O125 0.96"}, "bader_charges_e": {"O125": -1.13, "H126": 0.57}, "homo_lumo_gap_eV": {"r²SCAN+rVV10": 7.22, "HSE06-D3(BJ)": 7.97}}, {"state": "the adsorbed complex", "is": "a minimum off the path, the lowest that was found with the gas whole, which may lie at another site", "energy_eV": -0.69, "lengths_Å": {"H126–O125": 0.97, "O125–H111": 1.65, "H126–O100": 1.81}, "bonded_neighbours_Å": {"O100": "H103 0.96, Si76 1.64", "H111": "O107 1.00", "O125": "H127 0.97, H126 0.97", "H126": "O125 0.97"}, "bader_charges_e": {"O100": -1.43, "H111": 0.66, "O125": -1.21, "H126": 0.62, "sum over the atoms from the gas": 0.02}, "gap_eV": {"r²SCAN+rVV10": 5.98, "HSE06-D3(BJ)": 6.81}, "dipole_e_Å": 0.12}, {"state": "the path's start", "is": "a minimum", "energy_eV": -0.65, "lengths_Å": {"H126–O98": 1.87, "Si112–O125": 3.39, "Si112–O98": 1.69, "H126–O125": 0.97}}, {"state": "the saddle", "is": "a saddle", "energy_eV": 1.0, "lengths_Å": {"H126–O98": 1.46, "Si112–O125": 1.94, "Si112–O98": 2.04, "H126–O125": 1.03}, "angles_deg": {"Si112–O98–H126": 73, "O125–H126–O98": 131, "O98–Si112–O125": 70, "H126–O125–Si112": 86}, "imaginary_wavenumber_per_cm": 224, "bonded_neighbours_Å": {"O98": "Si74 1.59, Si112 2.04", "Si112": "C117 1.86, C121 1.87, C113 1.90, O125 1.94, O98 2.04", "O125": "H127 0.98, H126 1.03, Si112 1.94", "H126": "O125 1.03"}, "bader_charges_e": {"O98": -1.62, "Si112": 3.01, "O125": -1.34, "H126": 0.65}, "gap_eV": {"r²SCAN+rVV10": 5.2, "HSE06-D3(BJ)": 6.01}, "dipole_e_Å": 0.09}, {"state": "the path's end", "is": "a minimum", "energy_eV": -0.43, "lengths_Å": {"H126–O98": 0.98, "Si112–O125": 1.69, "Si112–O98": 3.48, "H126–O125": 1.75}, "bonded_neighbours_Å": {"O98": "H126 0.98, Si74 1.61", "Si112": "O125 1.69, C117 1.86, C113 1.86, C121 1.86", "O125": "H127 0.98, Si112 1.69", "H126": "O98 0.98"}, "bader_charges_e": {"O98": -1.5, "Si112": 3.04, "O125": -1.46, "H126": 0.65}, "gap_eV": {"r²SCAN+rVV10": 6.14, "HSE06-D3(BJ)": 6.99}, "dipole_e_Å": 0.31}, {"state": "the surface after the step", "is": "a minimum", "lengths_Å": {"H126–O98": 0.97}, "stiff_vibrations_per_cm": [3730], "bonded_neighbours_Å": {"O98": "H126 0.97, Si74 1.63", "H126": "O98 0.97"}, "bader_charges_e": {"O98": -1.46, "H126": 0.62}, "gap_eV": {"r²SCAN+rVV10": 6.72, "HSE06-D3(BJ)": 7.77}, "band_edges_from_the_vacuum_eV": {"r²SCAN+rVV10": {"highest_filled": -8.31, "lowest_empty": -1.59}, "HSE06-D3(BJ)": {"highest_filled": -9.17, "lowest_empty": -1.4}}, "dipole_e_Å": -0.08}, {"state": "the leaving gas", "is": "a molecule of SiC₃H₁₀O", "lengths_Å": {"Si112–O125": 1.66}, "bonded_neighbours_Å": {"Si112": "O125 1.66, C117 1.86, C121 1.87, C113 1.87", "O125": "H127 0.96, Si112 1.66"}, "bader_charges_e": {"Si112": 3.05, "O125": -1.43}, "homo_lumo_gap_eV": {"r²SCAN+rVV10": 6.59, "HSE06-D3(BJ)": 6.98}}]}, "structures": {"about": "Positions in Å of the reacting groups and the atoms that hold them, with the vacuum along +z. The slab is periodic in its plane, so two bonded atoms may be printed a cell apart. The minima and saddles are r²SCAN+rVV10's.", "the path's start": "Si74 1.17 10.54 12.47; O98 1.16 10.98 14.02; Si112 0.44 10.42 15.44; C113 1.80 10.16 16.68; H114 2.54 9.46 16.29; H115 2.30 11.09 16.94; H116 1.39 9.73 17.60; C117 -0.74 11.76 15.96; H118 -1.21 11.52 16.92; H119 -1.54 11.90 15.22; H120 -0.22 12.72 16.08; C121 -0.44 8.81 15.14; H122 -1.13 8.85 14.29; H123 -1.03 8.56 16.03; H124 0.27 8.00 14.98; O125 2.51 13.10 15.30; H126 2.19 12.35 14.77; H127 3.47 13.03 15.23", "the saddle": "Si74 1.16 10.62 12.38; O98 1.25 11.31 13.81; Si112 1.34 11.09 15.83; C113 2.08 11.29 17.56; H114 3.13 10.98 17.60; H115 2.03 12.32 17.93; H116 1.54 10.66 18.27; C117 -0.37 11.81 15.98; H118 -0.81 11.55 16.94; H119 -1.03 11.48 15.18; H120 -0.31 12.90 15.94; C121 1.57 9.26 15.55; H122 0.82 8.85 14.87; H123 1.52 8.72 16.50; H124 2.55 9.05 15.11; O125 2.54 12.50 15.24; H126 2.23 12.27 14.28; H127 3.48 12.25 15.26", "the path's end": "Si74 1.13 10.59 12.40; O98 1.00 11.13 13.90; Si112 2.20 12.35 16.94; C113 3.27 13.32 18.10; H114 4.33 13.11 17.93; H115 3.12 14.40 17.98; H116 3.05 13.07 19.14; C117 0.40 12.79 17.09; H118 0.01 12.53 18.08; H119 -0.19 12.25 16.34; H120 0.24 13.86 16.94; C121 2.50 10.52 17.10; H122 1.91 9.96 16.37; H123 2.23 10.17 18.10; H124 3.56 10.28 16.94; O125 2.58 12.80 15.35; H126 1.62 11.76 14.32; H127 3.45 12.50 15.03"}, "run_times": ["search for the lowest product with the learned potential PET-MAD and D3(BJ), 2 runs (127 to 134 atoms): 367 to 604 s each on 16 vCPUs (AMD EPYC, Intel Xeon).", "first guesses at the step's saddles with the learned potential PET-MAD and D3(BJ), 2 runs (127 to 134 atoms): 273 to 1,044 s each on 16 vCPUs (AMD EPYC, Intel Xeon).", "relaxations with a learned potential, and not DFT, 3 runs (112 to 127 atoms): 35 to 37 s each on one shared H100.", "checks of the proposed structures with the learned potential PET-MAD and D3(BJ), 3 runs (127 to 134 atoms): 56 to 171 s each on 8 vCPUs (AMD EPYC, Intel Xeon).", "r²SCAN+rVV10 relaxation in our DFT code, with the learned potential PET-MAD choosing the steps, 16 runs (112 to 127 atoms): 32 to 106 s each on 16 vCPUs (AMD EPYC, Intel Xeon).", "r²SCAN+rVV10 single point in our DFT code, with a search for lower electronic states, 19 runs (112 to 127 atoms): 35 to 102 s each on 16 vCPUs (AMD EPYC, Intel Xeon).", "r²SCAN+rVV10 relaxation of a molecule in our DFT code, with the learned potential PET-MAD choosing the steps, 3 runs (3 to 22 atoms): 12 to 37 s each on 8 vCPUs (AMD EPYC, Intel Xeon).", "r²SCAN+rVV10 single point of a molecule in our DFT code, with a search for lower electronic states, 3 runs (3 to 22 atoms): 15 to 57 s each on 8 vCPUs (AMD EPYC, Intel Xeon).", "search for the step's paths with the learned potential PET-MAD and D3(BJ) (127 atoms): 3,800 s on 16 vCPUs (AMD EPYC).", "searches for saddles and their ends with a learned potential, and not DFT, 3 runs (127 atoms): 30 to 136 s each on one shared H100.", "turning groups about their bonds, with no energies: 2 s on 4 vCPUs (AMD EPYC).", "r²SCAN+rVV10 search for saddles and their ends in our DFT code, with the learned potential PET-MAD choosing the steps (127 atoms): 778 s on 16 vCPUs (AMD EPYC).", "rev-vdW-DF2 single point of a molecule in our DFT code, with a search for lower electronic states, 2 runs (3 to 15 atoms): 11 to 18 s each on 8 vCPUs (AMD EPYC).", "RPBE single point of a molecule in our DFT code, with a search for lower electronic states, 2 runs (3 to 15 atoms): 6 to 9 s each on 8 vCPUs (AMD EPYC).", "HSE06-D3(BJ) single point of a molecule in our DFT code, with a search for lower electronic states, 2 runs (3 to 15 atoms): 12 to 25 s each on 8 vCPUs (AMD EPYC).", "ωB97M-V single point of a molecule in our DFT code, with a search for lower electronic states, 2 runs (3 to 15 atoms): 34 to 68 s each on 8 vCPUs (AMD EPYC).", "rev-vdW-DF2 single point in our DFT code, with a search for lower electronic states (124 atoms): 80 s on 16 vCPUs (AMD EPYC).", "RPBE single point in our DFT code, with a search for lower electronic states (124 atoms): 28 s on 16 vCPUs (AMD EPYC).", "HSE06-D3(BJ) single point in our DFT code, with a search for lower electronic states (124 atoms): 18 s on one H200.", "ωB97M-V single point in our DFT code, with a search for lower electronic states (124 atoms): 26 s on one H200.", "rev-vdW-DF2 single points on 4 structures in our DFT code, with a search for lower electronic states (127 atoms): 142 s on 16 vCPUs (AMD EPYC).", "RPBE single points on 4 structures in our DFT code, with a search for lower electronic states (127 atoms): 100 s on 16 vCPUs (AMD EPYC).", "HSE06-D3(BJ) single points on 4 structures in our DFT code, with a search for lower electronic states (127 atoms): 45 s on one H200.", "ωB97M-V single points on 4 structures in our DFT code, with a search for lower electronic states (127 atoms): 89 s on one H200.", "r²SCAN+rVV10 force constants by finite differences in our DFT code, 5 runs (112 to 127 atoms): 140 to 1,749 s each on 16 vCPUs (AMD EPYC, Intel Xeon).", "r²SCAN+rVV10 force constants by finite differences in our DFT code, 2 runs (3 to 15 atoms): 35 to 309 s each on 8 vCPUs (AMD EPYC).", "single points of a molecule or a capped cluster in HSE06-D3(BJ), ωB97M-V, r²SCAN+rVV10, in a triple-zeta basis, in our DFT code, 7 runs (3 to 21 atoms): 4 to 21 s each on 8 vCPUs (AMD EPYC, Intel Xeon).", "CCSD(T) of a molecule or a capped cluster in a triple-zeta basis, with MP2 in a quadruple-zeta one, in our DFT code, 4 runs (18 to 21 atoms): 36 to 69 s each on 16 vCPUs (AMD EPYC).", "CCSD(T) of a molecule or a capped cluster in a triple-zeta basis, with MP2 in a quadruple-zeta one, in our DFT code, 3 runs (3 to 15 atoms): 4 to 68 s each on 8 vCPUs (AMD EPYC, Intel Xeon)."]}